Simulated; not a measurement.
{"formula": "LaIr2Ge", "space_group": "I4_1/amd", "property": "electric field gradients and quadrupole couplings", "method": {"name": "r²SCAN", "program": "dft", "known_error": "These runs use's own PAW data, which differ from the ground state's."}, "notes": ["The gradients are for atoms at rest. Vzz is the tensor's principal value of largest size. A coupling is the size of eQVzz/h, for the isotope's tabulated quadrupole moment Q (Stone, IAEA, INDC(NDS)-0833, 2021). A site's number counts its element's sites in the structure's order.", "Spin–orbit coupling is left out, which can move the gradients at and beside Ir. In our tests it moved some heavy elements' by next to nothing, and Bi's in Bi₂Se₃ by over half."], "caution": "Some of these results are doubtful; see the notes after them.", "structure": {"origin_choice": 2, "cell": {"a": 4.193, "c": 36.044}, "sites": [["La", "8e", 0, 0.25, 0.0498], ["Ir", "4a", 0, 0.75, 0.125], ["Ir", "4b", 0, 0.25, 0.375], ["Ir", "8e", 0, 0.25, 0.2305], ["Ge", "8e", 0, 0.25, 0.1618]], "relaxed_in": "r²SCAN", "starting_structure": "a calculated one, made by putting other elements into a structure from the Materials Project or the Crystallography Open Database and relaxing it with the learned potential PET-OMat"}, "values": {"sites": {"La": {"Vzz_1e21_V_per_m2": -5.15, "asymmetry": 0.94, "isotope": "139La", "quadrupole_coupling_size_MHz": 25.6, "highest_NQR_line_MHz": 4.97}, "Ir1": {"Vzz_1e21_V_per_m2": 13.2, "asymmetry": 0.0, "Vzz_axis": "along c", "isotope": "191Ir", "quadrupole_coupling_size_MHz": 261, "highest_NQR_line_MHz": 131}, "Ir2": {"Vzz_1e21_V_per_m2": 8.91, "asymmetry": 0.0, "Vzz_axis": "along c", "isotope": "191Ir", "quadrupole_coupling_size_MHz": 176, "highest_NQR_line_MHz": 87.9}, "Ir3": {"Vzz_1e21_V_per_m2": -20.6, "asymmetry": 0.77, "Vzz_axis": "along c (towards a neighbouring Ge)", "isotope": "191Ir", "quadrupole_coupling_size_MHz": 406, "highest_NQR_line_MHz": 222}, "Ge": {"Vzz_1e21_V_per_m2": -4.88, "asymmetry": 0.22, "isotope": "73Ge", "quadrupole_coupling_size_MHz": 23.1, "highest_NQR_line_MHz": 3.84}}}, "ground_state": {"method": "r²SCAN", "program": "dft", "energy_above_hull_meV_per_atom": 0, "magnetic_order": "none"}, "notes_on_the_results": {"notes": ["By Löwdin's projections in the DFT code, Ir1's d orbitals hold 8.08 electrons, and dxy + dx²−y² − (dxz + dyz)/2 − dz² is −0.16, with z along the axis of Vzz; Ir2's d orbitals hold 8.09 electrons, and dxy + dx²−y² − (dxz + dyz)/2 − dz² is −0.17, with z along the axis of Vzz; Ir3's d orbitals hold 8.07 electrons, and dxy + dx²−y² − (dxz + dyz)/2 − dz² is +0.18, with z along the axis of Vzz. These counts move charge from anions to cations, so they compare only between sites with like neighbours, and to about 0.03 electron. A positive imbalance makes Vzz more positive, but uneven p orbitals, which aren't counted, often outweigh it.", "The gradient at Ir1, Ir2 and Ir3 is less sure than the known error says.", "At La and Ge, a coarser mesh of k-points may change the gradient by up to a quarter, or by 0.04 × 10²¹ V/m² where it is small.", "Where the asymmetry is near 1, Vzz's sign and axis say little."]}, "run_times": {"this_property": ["r²SCAN single point with electric field gradients (16 atoms, 675 k-points): 75 s on 4 vCPUs (Intel Xeon).", "r²SCAN single point with electric field gradients on a coarser k-mesh as a check (16 atoms, 288 k-points): 34 s on 4 vCPUs (Intel Xeon).", "r²SCAN single point (16 atoms, 288 k-points): 61 s on 4 vCPUs (AMD EPYC).", "Together these used 11 vCPU-minutes."]}}